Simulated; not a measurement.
{"formula": "UN2", "space_group": "Fm-3m", "property": "Bader charges", "method": {"name": "r²SCAN, with Bader's analysis of the density", "program": "our DFT code", "known_error": "In our tests on over 100 crystals, our DFT code's and VASP's mean charges of an element differed by 0.01 e in the median, and by about 0.3 e at most, in perchlorates, where our DFT code's match a calculation with all the electrons."}, "notes": ["A Bader charge is not an oxidation state: in a salt it's usually smaller, and in an alloy it also counts how the atoms share the space.", "Our own script averages the atoms' charges, and gives any maximum of the density on a bond between two like atoms of a non-metal or metalloid to those atoms.", "The values leave out spin–orbit coupling.", "The remaining notes are on the crystal's structure and ground state.", "In our tests against measurement, r²SCAN bound U₂N₃ too strongly, by 0.12 to 0.15 eV per atom, though it had UN's formation energy right."], "structure": {"cell": {"a": 5.264}, "sites": [["U", "4a", 0, 0, 0], ["N", "8c", 0.25, 0.25, 0.25]], "relaxed_in": "r²SCAN", "starting_structure": "a measured one from the Crystallography Open Database"}, "values": {"mean_charges_e": {"U": 2.6, "N": -1.3}, "mean_basin_volumes_Å3": {"U": 14.2, "N": 11.1}}, "ground_state": {"method": "r²SCAN", "program": "our DFT code", "energy_above_hull_meV_per_atom": 0, "magnetic_order": "none"}, "notes_on_the_results": {"notes": ["The remaining notes are on the crystal's structure and ground state.", "At its size, the gap in r²SCAN is typically 20 to 40% too narrow, by our tests, and can be under half the real one."]}, "run_times": {"this_property": ["Our DFT code, r²SCAN single point with Bader charges (3 atoms, 1,024 k-points): 5 s on 4 vCPUs (AMD EPYC)."]}}